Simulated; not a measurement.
{"formula": "Y2ScAu3", "space_group": "P4/mmm", "property": "relaxed structure and formation energy", "method": {"name": "r²SCAN", "program": "our DFT code", "known_error": "On alloys and other crystals with few anions or none in our tests, it missed measured formation enthalpies by 0.05 eV per atom and volumes by 1.5% on average. Its competing phases and elements may have used any of our builds. Put on one zero, their energies agreed within 0.13 meV per atom in nine of ten, but about one magnetic run in fifty ended in another state."}, "notes": ["A learned potential took the relaxation's first steps, and DFT finished it. No distortion of lower symmetry was looked for, except any that an order of spins or orbitals brings, so the crystal may be unstable against one.", "The values with spin–orbit coupling rest on a further run, with no atom moved. All the others leave it out. In our tests on six compounds, our DFT code and VASP differed by 0.01 eV per atom on average in the coupling's effect on the formation energy.", "The hull is built from a list of measured and predicted phases of these elements, in the same method. Most of those were relaxed by a learned potential and then loosely by DFT, which in a few left the potential's cell as it was.", "In our tests the cohesive energies of 22 transition metals missed by 0.4 eV per atom on average, and a compound carries its elements' errors in proportion.", "The states at the Fermi level are averaged over about 0.1 eV.", "A label such as Au1 counts that element's sites, in the structure's order.", "The formation energy is relative to hcp Y (ferromagnetic in r²SCAN, unlike the real metal; the moments lower that metal by about 40 meV per Y atom), hcp Sc (ferromagnetic in r²SCAN, unlike the real metal; the moments lower that metal by about 40 meV per Sc atom) and fcc Au.", "Our list of phases has no other structure of this formula, so none was compared."], "values": {"formation_energy_eV_per_atom": -0.886, "energy_above_hull_meV_per_atom": 38, "cohesive_energy_eV_per_atom": 4.64, "band_gap_eV": 0.0, "states_at_fermi_level_per_eV_per_atom": 0.56, "unenhanced_sommerfeld_coefficient_mJ_per_K2_per_mol_of_atoms": 1.33, "density_g_per_cm3": 10.34, "volume_Å3_per_atom": 21.77, "magnetic_order": "none", "formation_energy_with_spin_orbit_eV_per_atom": -0.916, "band_gap_with_spin_orbit_eV": 0.0, "states_at_fermi_level_with_spin_orbit_per_eV_per_atom": 0.56, "dimensions_of_bonding": 3, "is_polar": false, "nearest_neighbours_Å": {"Sc–Au": 2.94, "Y–Au": 3.09}, "neighbours": {"Y": "8 Au (4 at 3.09 and 4 at 3.12 Å), 1 Sc at 3.45 Å and 5 Y (4 at 3.52 and 1 at 3.65 Å)", "Sc": "8 Au at 2.94 Å, 2 Y at 3.45 Å and 4 Sc at 3.52 Å", "Au1": "8 Y at 3.09 Å and 4 Au at 3.52 Å", "Au2": "4 Sc at 2.94 Å, 4 Y at 3.12 Å and 5 Au (1 at 3.13 and 4 at 3.52 Å)"}, "lowest_mixture_of_other_formulas": [{"formula": "YAu", "space_group": "Cmcm", "share_of_atoms": 0.667, "formation_energy_eV_per_atom": -0.957, "structure_is_from": "the Materials Project"}, {"formula": "ScAu", "space_group": "Cmcm", "share_of_atoms": 0.333, "formation_energy_eV_per_atom": -0.86, "structure_is_by_analogy": true}], "energy_above_that_mixture_meV_per_atom": 38}, "structure": {"cell": {"a": 3.517, "c": 10.558}, "sites": [["Y", "2g", 0, 0, 0.3269], ["Sc", "1a", 0, 0, 0], ["Au", "1d", 0.5, 0.5, 0.5], ["Au", "2h", 0.5, 0.5, 0.1482]], "relaxed_in": "r²SCAN", "before_relaxation": {"source": "a calculated one from the Alexandria database", "space_group": "P4/mmm", "cell": {"a": 3.517, "c": 10.75}, "sites": [["Y", "2g", 0, 0, 0.3274], ["Sc", "1a", 0, 0, 0], ["Au", "1d", 0.5, 0.5, 0.5], ["Au", "2h", 0.5, 0.5, 0.1492]]}}, "notes_on_the_results": {"notes": ["The ScAu in the mixture lies 5 meV per atom below a measured form, which is in space group Pm-3m (COD 1510291).", "No lower state came from starting with parallel or opposed spins."]}, "run_times": {"relaxation_and_ground_state": ["The learned potential PET-MAD, first guess at the structure, which DFT may not use (6 atoms): 12 s on 4 vCPUs (AMD EPYC).", "Our DFT code, r²SCAN single point, 10 runs: from 8 s (6 atoms, 256 k-points, light settings) to 31 s (12 atoms, 128 k-points, spin-polarised, light settings) on 4 vCPUs (AMD EPYC), summing to 2.6 min.", "Our DFT code, r²SCAN relaxation (6 atoms, 288 k-points, 4 steps): 14 s on 4 vCPUs (AMD EPYC).", "Our DFT code, r²SCAN single point with band energies (6 atoms, 324 k-points, bands at 164 k-points): 13 s on 4 vCPUs (AMD EPYC).", "Our DFT code, r²SCAN single point with density of states (6 atoms, 128 k-points, 1,024-point k-mesh for the density of states): 12 s on 4 vCPUs (AMD EPYC).", "Our DFT code, r²SCAN+SOC single point with density of states (6 atoms, 128 k-points, 1,024-point k-mesh for the density of states): 14 s on 16 vCPUs (AMD EPYC).", "Together these used 18 vCPU-minutes."]}}